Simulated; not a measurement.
{"formula": "Ti4Ir5Cu", "space_group": "P4/mmm", "property": "Bader charges", "method": {"name": "r²SCAN, with Bader's analysis of the density", "program": "our DFT code", "known_error": "In our tests on over 100 crystals, our DFT code's and VASP's mean charges of an element differed by 0.01 e in the median, and by about 0.3 e at most, in perchlorates, where our DFT code's match a calculation with all the electrons."}, "notes": ["Sites are numbered by element in the order of the structure's list, and are given only where an element's atoms differ by 0.05 e or more.", "A Bader charge is not an oxidation state: in a salt it's usually smaller, and in an alloy it also counts how the atoms share the space.", "Our own script averages the atoms' charges, and gives any maximum of the density on a bond between two like atoms of a non-metal or metalloid to those atoms.", "Electrons between the atoms, as in an electride, count as an atom's unless the density has a maximum there.", "The values leave out spin–orbit coupling."], "structure": {"cell": {"a": 3.156, "c": 14.557}, "sites": [["Ti", "2g", 0, 0, 0.1029], ["Ti", "2g", 0, 0, 0.314], ["Ir", "1c", 0.5, 0.5, 0], ["Ir", "2h", 0.5, 0.5, 0.2031], ["Ir", "2h", 0.5, 0.5, 0.4031], ["Cu", "1b", 0, 0, 0.5]], "relaxed_in": "r²SCAN", "starting_structure": "a calculated one from the Alexandria database"}, "values": {"mean_charges_e": {"Ti": 1.59, "Ir": -1.3, "Cu": 0.18}, "charges_of_unlike_sites_e": {"Ir1": -1.54, "Ir2": -1.47, "Ir3": -1.01}, "mean_basin_volumes_Å3": {"Ti": 8.7, "Ir": 20.0, "Cu": 10.5}}, "ground_state": {"method": "r²SCAN", "program": "our DFT code", "energy_above_hull_meV_per_atom": 61, "magnetic_order": "none"}, "run_times": {"this_property": ["Our DFT code, r²SCAN single point with Bader charges (10 atoms, 676 k-points): 35 s on 4 vCPUs (AMD EPYC)."]}}